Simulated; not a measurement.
{"formula": "SmAuGe", "space_group": "P6_3mc", "property": "surface energy and work function", "of": {"face": "(1 0 -1 0)", "termination": "half a plane of Sm, with AuGe at 1.28 Å beneath it as cut"}, "method": {"name": "r²SCAN on a slab", "program": "our DFT code", "known_error": "In our r²SCAN tests, work functions were 0.2 eV too low on average and up to 0.7 (37 faces of 16 crystals), and five elements' mean surface energies within 21% of measurement; compounds' are untested."}, "notes": ["The surface stress is rough: in our test on one face of a metal, it went from 0.8 to 1.9 N/m with the mesh and the thickness.", "The cut leaves half of one plane on each side, and a face that ends in a whole plane can have very different values.", "The cut breaks 17.5 Sm–Au (3.10 to 3.32 Å), 17.5 Sm–Ge (3.05 to 3.37 Å), 5.8 Au–Ge (2.60 Å) and 5.8 Sm–Sm (3.86 Å) bonds per nm², for the two new faces together.", "The slab is bare and stoichiometric. A learned potential (PET-OMat) chose its cut and starting positions, from which r²SCAN relaxed it. A reconstruction may have been missed, and no other thickness was tried.", "The values leave out spin–orbit coupling.", "The remaining notes are on the crystal's structure and ground state.", "Sm is calculated as trivalent, with its 4f electrons held in the core, so their moment and levels are left out. Its PAW file is pslibrary's, regenerated with an added f projector that was set by agreement with VASP.", "The ground state's values with spin–orbit coupling are our DFT code's without it, plus the changes that VASP finds in r²SCAN, since our DFT code can't add it with our PAW files that hold 4f electrons in the core."], "caution": "The crystal's structure or ground state is in some doubt; see the notes after the results.", "structure": {"cell": {"a": 4.435, "c": 7.713}, "sites": [["Sm", "2a", 0, 0, 0], ["Au", "2b", "1/3", "2/3", 0.2269], ["Ge", "2b", "1/3", "2/3", 0.7843]], "relaxed_in": "r²SCAN", "starting_structure": "a calculated one from the Materials Project", "slab": {"atoms": 24, "thickness_A": 15.4, "surface_cell": {"a": 4.44, "b": 7.71, "gamma": 90.0}}}, "values": {"surface_energy_J_per_m2": 1.45, "work_function_eV": 2.22, "tensile_surface_stress_averaged_over_directions_N_per_m": -0.7, "outer_atoms_move_out_from_slab_middle_A": {"Sm": -0.37}}, "ground_state": {"method": "r²SCAN", "program": "our DFT code", "energy_above_hull_meV_per_atom": 0, "magnetic_order_without_4f_moments": "none"}, "notes_on_the_results": {"notes": ["The remaining notes are on the crystal's structure and ground state.", "Learned potentials relaxed some other structures of this formula and put them higher, and DFT didn't calculate them, so one may still be lower."]}, "run_times": {"this_property": ["The learned potential PET-OMat, first guess at the structure, which DFT may not use (6 atoms): 10 s on 4 vCPUs (AMD EPYC).", "The learned potential PET-OMat, screening and relaxations of candidate slabs, 3 runs (at most 112 atoms): from 32 s (1 face) to 6.6 min (13 faces) on 16 vCPUs (AMD EPYC), summing to 8.1 min.", "Our DFT code, r²SCAN relaxation in a fixed cell, 5 runs (cell with vacuum): from 15 s (12 atoms, 81 k-points, 4 steps) to 6.5 min (60 atoms, 20 k-points, 7 steps) on 16 vCPUs, summing to 11 min.", "Our DFT code, r²SCAN single point, 6 runs: from 28 s (12 atoms, 936 k-points) to 4.0 min (60 atoms, 35 k-points, cell with vacuum) on 16 vCPUs (AMD EPYC), summing to 9.3 min.", "Our DFT code, r²SCAN single point, 4 runs: from 21 s (6 atoms, 1,521 k-points) to 2.3 min (6 atoms, 1,560 k-points) on 4 vCPUs (AMD EPYC), summing to 5.2 min.", "Together these used 7.8 vCPU-hours.", "These runs were for 5 cuts of its faces together."]}}